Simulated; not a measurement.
{"formula": "Gd2Zn6Ge3", "space_group": "P-62m", "property": "plasma frequency and Fermi velocity", "method": {"name": "r²SCAN", "program": "The DFT code and BoltzTraP2 26.3.1", "known_error": "In our tests on 28 metals, its plasma frequencies missed the measured ones by 13% in the median and were mostly too high, most of all in the magnets Fe and FeSn, at 1.7 and 2.6 times the measured."}, "notes": ["BoltzTraP2 interpolated the bands from 133 irreducible k-points. The sums over the Fermi surface are at 300 K, without spin–orbit coupling. The plasma frequency is Drude's, unscreened. All electrons are taken to have one mean free path λ, which isn't calculated. Correlations that make electrons heavier are left out.", "These are the figures of the magnetic order that is given, and can change much with that order.", "The remaining notes are on the crystal's structure and ground state.", "r²SCAN can choose the wrong magnetic order in a metal."], "structure": {"cell": {"a": 7.545, "c": 4.013}, "sites": [["Gd", "2c", "1/3", "2/3", 0], ["Zn", "3f", 0.1898, 0, 0], ["Zn", "3g", 0.7134, 0, 0.5], ["Ge", "3g", 0.3853, 0, 0.5]], "relaxed_in": "r²SCAN", "starting_structure": "a measured one from the Crystallography Open Database"}, "values": {"plasma_frequency_eV": 1.88, "rms_fermi_velocity_1e5_m_per_s": 4.1, "resistivity_times_mean_free_path_1e-16_ohm_m2": 61.2, "lowest_plasma_frequency_eV": 1.73, "highest_plasma_frequency_eV": 2.15, "resistivity_times_mean_free_path_along_best_axis_1e-16_ohm_m2": 50.4, "resistivity_times_mean_free_path_along_worst_axis_1e-16_ohm_m2": 68.5}, "ground_state": {"method": "r²SCAN", "program": "dft", "energy_above_hull_meV_per_atom": 0, "magnetic_order": "antiferromagnetic"}, "notes_on_the_results": {"notes": ["The plasma frequency is 1.73 eV in the ab plane and 2.15 along c, with a root mean square of 1.88. On their own k-mesh, these sums have 0.14 states per eV and atom at the Fermi level.", "The resistivity times λ is 68.5 × 10⁻¹⁶ Ω m² in the ab plane and 50.4 along c, with a harmonic mean of 61.2."]}, "run_times": {"this_property": ["r²SCAN single point with band energies, 5 runs (22 atoms, 294 k-points, spin-polarised): from 31 s (bands at 28 k-points) to 3.9 min (bands at 320 k-points) on 16 vCPUs (AMD EPYC), summing to 12 min.", "BoltzTraP2, band interpolation and Boltzmann transport, 3 runs (22 atoms, 8 bands): from 5 s (28 irreducible k-points) to 5 s (133 irreducible k-points) on 4 vCPUs, summing to 15 s.", "Together these used 3.2 vCPU-hours."]}}